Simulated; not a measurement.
{"formula": "CoIrAl2", "space_group": "P4/mmm", "property": "Mössbauer parameters", "of": {"nucleus": "193Ir"}, "method": {"name": "r²SCAN", "program": "dft", "known_error": "These runs use the DFT code's usual PAW data, as the ground state did."}, "notes": ["The hyperfine field rests on the calculated magnetic order, leaves out its orbital and dipolar parts, which can be as large, and isn't given as a value. It has hardly been tested at this nucleus, and may be several times off.", "Spin–orbit coupling is left out, which can move the gradients at and beside Ir. In our tests it moved some heavy elements' by next to nothing, and Bi's in Bi₂Se₃ by over half.", "The gradients are those of the magnetic state, whose order, uneven filling of the orbitals or slight distortion can give a site a gradient or an asymmetry that the structure's symmetry forbids.", "The remaining notes are on the crystal's structure and ground state.", "r²SCAN puts the magnetic metals Cr, Fe and Co too low in energy beside many of their compounds, so one that has been made can seem unstable, most of all where that element is among its competing phases.", "r²SCAN can give a metal moments that are too large, or that the real one lacks, and can choose the wrong order."], "structure": {"cell": {"a": 4.169, "c": 2.911}, "sites": [["Co", "1a", 0, 0, 0], ["Ir", "1c", 0.5, 0.5, 0], ["Al", "2e", 0, 0.5, 0.5]], "relaxed_in": "r²SCAN", "starting_structure": "a calculated one from the Open Quantum Materials Database"}, "values": {"sites": {"Ir": {"isomer_shift_mm_per_s": 0.1, "quadrupole_splitting_mm_per_s": -0.35, "Vzz_1e21_V_per_m2": -2.3, "asymmetry": 0, "Vzz_axis": "along c", "contact_hyperfine_field_T": null}}}, "ground_state": {"method": "r²SCAN", "program": "dft", "energy_above_hull_meV_per_atom": 31, "magnetic_order": "antiferromagnetic"}, "notes_on_the_results": {"notes": ["The parameters are for atoms at rest. Velocities are for the γ ray of 73 keV. The splitting has the sign of eQVzz, for the ground level's tabulated quadrupole moment Q of +751 mb (Stone, IAEA, INDC(NDS)-0833, 2021).", "At Ir, a coarser mesh of k-points changes the quadrupole splitting by 0.02 mm/s.", "At Ir the calculation gives a contact hyperfine field of zero.", "By Löwdin's projections in the DFT code, Ir's d orbitals hold 8.24 electrons, and dxy + dx²−y² − (dxz + dyz)/2 − dz² is +0.04, with z along the axis of Vzz. These counts move charge from anions to cations, so they compare only between sites with like neighbours, and to about 0.03 electron. A positive imbalance makes Vzz more positive, but uneven p orbitals, which aren't counted, often outweigh it.", "The isomer shift is against Ir metal, from the density at the nucleus by a straight line that is fitted to the measured shifts of 7 sites. So few sites make the known error itself unsure, and five of them are complex ions, which we calculated in salts of our own choice.", "The remaining notes are on the crystal's structure and ground state.", "The crystal lies 31 meV per atom above another structure of this formula, one from the Materials Project in space group Fm-3m."]}, "run_times": {"this_property": ["r²SCAN single point with electric field gradients (8 atoms, 16×16×16 k-mesh, spin-polarised): 3.3 min on 4 vCPUs (Intel Xeon).", "r²SCAN single point with electric field gradients on a coarser k-mesh as a check (8 atoms, 1,944 k-points, spin-polarised): 57 s on 4 vCPUs (Intel Xeon).", "r²SCAN single point (8 atoms, 864 k-points, spin-polarised): 41 s on 4 vCPUs (Intel Xeon).", "Together these used 20 vCPU-minutes."]}}